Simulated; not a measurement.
{"formula": "Ba8Ga2Sn", "space_group": "C2/m", "property": "electric field gradients and quadrupole couplings", "method": {"name": "r²SCAN", "program": "dft", "known_error": "In our tests on 74 crystals, none a known magnet or with a U, 83 quadrupole couplings lay typically 10% from the measured ones, but small ones can be far off, and in four salts with nearly degenerate d orbitals Fe's Mössbauer splittings were mostly 1.6 to 3 times too large."}, "notes": ["The gradients are for atoms at rest. Vzz is the tensor's principal value of largest size. A coupling is the size of eQVzz/h, for the isotope's tabulated quadrupole moment Q (Stone, IAEA, INDC(NDS)-0833, 2021). A site's number counts its element's sites in the structure's order.", "Spin–orbit coupling is left out, which can move the gradients at and beside Sn. In our tests it moved some heavy elements' by next to nothing, and Bi's in Bi₂Se₃ by over half.", "The gradients are those of the magnetic state, whose order, uneven filling of the orbitals or slight distortion can give a site a gradient or an asymmetry that the structure's symmetry forbids. Where it makes a site's atoms differ, the largest is given. An NQR line leaves out the hyperfine field of that order, which would split it."], "caution": "Some of these results are doubtful; see the notes after them.", "structure": {"cell": {"a": 20.886, "b": 5.889, "c": 8.451, "beta": 110.37}, "sites": [["Ba", "4i", 0.0987, 0, 0.4494], ["Ba", "4i", 0.1721, 0, 0.962], ["Ba", "4i", 0.3018, 0, 0.6882], ["Ba", "4i", 0.4673, 0, 0.2137], ["Ga", "4i", 0.317, 0, 0.3081], ["Sn", "2a", 0, 0, 0]], "relaxed_in": "r²SCAN", "starting_structure": "a calculated one from the Alexandria database"}, "values": {"sites": {"Ba1": {"Vzz_1e21_V_per_m2": 8.06, "asymmetry": 0.72, "isotope": "137Ba", "quadrupole_coupling_size_MHz": 46.0, "highest_NQR_line_MHz": 24.9}, "Ba2": {"Vzz_1e21_V_per_m2": -4.5, "asymmetry": 0.26, "isotope": "137Ba", "quadrupole_coupling_size_MHz": 25.7, "highest_NQR_line_MHz": 13.0}, "Ba3": {"Vzz_1e21_V_per_m2": -2.61, "asymmetry": 0.81, "isotope": "137Ba", "quadrupole_coupling_size_MHz": 14.9, "highest_NQR_line_MHz": 8.23}, "Ba4": {"Vzz_1e21_V_per_m2": 8.62, "asymmetry": 0.86, "isotope": "137Ba", "quadrupole_coupling_size_MHz": 49.2, "highest_NQR_line_MHz": 27.4}, "Ga": {"Vzz_1e21_V_per_m2": -4.15, "asymmetry": 0.74, "Vzz_axis": "along b", "isotope": "69Ga", "quadrupole_coupling_size_MHz": 17.2, "highest_NQR_line_MHz": 9.34}, "Sn": {"Vzz_1e21_V_per_m2": 8.24, "asymmetry": 0.92}}}, "ground_state": {"method": "r²SCAN", "program": "dft", "energy_above_hull_meV_per_atom": 31, "magnetic_order": "ferromagnetic", "kind_of_order_is_decided_in_this_method": false}, "notes_on_the_results": {"notes": ["By Löwdin's projections, Ga's p orbital along the axis of Vzz holds 0.88 electrons, and the two across it 0.78 each on average. These counts move charge from anions to cations, so they compare only between sites with like neighbours, and to about 0.03 electron. In our tests an imbalance of under 0.2 electron followed the gradient poorly.", "At Ba1, Ba2, Ba3, Ba4 and Sn, a coarser mesh of k-points may change the gradient by up to a quarter, or by 0.04 × 10²¹ V/m² where it is small.", "Where the asymmetry is near 1, Vzz's sign and axis say little.", "The remaining notes are on the crystal's structure and ground state.", "DFT often gives a metal weak moments that the real one lacks, so this one's may not be real."]}, "run_times": {"this_property": ["r²SCAN single point with electric field gradients, 2 runs (11 atoms, spin-polarised): 72 s (200 k-points) and 2.7 min (432 k-points) on 16 vCPUs (AMD EPYC).", "r²SCAN single point (11 atoms, 200 k-points, spin-polarised): 1.9 min on 16 vCPUs (AMD EPYC).", "Together these used 93 vCPU-minutes."]}}